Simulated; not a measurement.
{"formula": "Ag2In2GeS6", "space_group": "Cc", "property": "lattice thermal conductivity", "of": {"temperature_K": 300}, "method": {"name": "the phonons' Boltzmann equation with three-phonon, four-phonon and isotope scattering, and wave-like tunnelling between branches, on forces from r²SCAN", "program": "The DFT code, phono3py 4.13 and FourPhonon 1.3, with our own scripts for the force constants", "known_error": "In our test of r²SCAN near 300 K on 7 crystals with such strongly damped phonons, it was typically a factor of 1.4 from the measured value, and mostly too low."}, "notes": ["The crystal is taken as perfectly ordered, and any mixing of its elements on one kind of site, as in a solid solution, would usually lower the conductivity, and greatly if their masses differ widely.", "The conductivity is a mean over directions, for the perfect lattice as it is at 0 K, whether or not that survives to this temperature.", "The force constants were fitted to the forces in 142 randomly displaced supercells, with Born charges found by perturbation theory with r²SCAN.", "The strongest bonds set the cubic forces' share, which says little of a loosely held atom.", "The carriers' medians are weighted by the heat that each mode carries, and that of the free path needn't be the product of the other two. These medians follow whichever modes still carry the heat, so more scattering can raise them.", "Branches are counted from the lowest at each wavevector.", "The phonons' mesh has 350 wavevectors, and a listed mode's share of the heat is that of all its equivalent wavevectors together. The modes nearest Γ also stand for the longer waves that the mesh misses, so their shares, and those of the lowest frequencies, depend on the mesh. The four-phonon rates are sampled at random, so the lifetime and share of a mode that is scattered mostly that way can be far off.", "Tunnelling between branches is in the conductivity, and is left out of the shares of the heat and of the medians.", "An element's sites are numbered in the order in which the structure lists them.", "Wavevectors q are in the reciprocal axes of the conventional cell.", "The remaining notes are on the crystal's structure and ground state.", "r²SCAN puts Cu's and Ag's filled d levels too high, so such a compound's gap is typically 0.6 to 1.1 eV too narrow, and can close."], "caution": "Some of these results are doubtful; see the notes after them.", "values": {"conductivity_W_per_m_K": 0.64, "conductivity_by_axis_W_per_m_K": {"a": 0.68, "b": 0.52, "c": 0.77}, "principal_conductivities_W_per_m_K": [0.52, 0.61, 0.8], "isotopically_pure_conductivity_W_per_m_K": 0.64, "conductivity_in_100_nm_grains_W_per_m_K": 0.46, "conductivity_by_axis_within_one_100_nm_grain_W_per_m_K": {"a": 0.51, "b": 0.39, "c": 0.51}, "frequency_below_which_heat_is_carried_in_100_nm_grains_cm-1": {"50%": 22, "90%": 96}, "percent_of_heat_by_the_lowest_three_branches_in_100_nm_grains": 77, "lattice_thermal_diffusivity_mm2_per_s": 0.4, "isochoric_heat_capacity_MJ_per_m3_K": 1.61, "heat_carriers": {"median_free_path_nm": 48, "median_speed_km_per_s": 1.7, "median_lifetime_ps": 24, "percent_of_heat_capacity_that_carries_half_the_heat": 0.17}, "frequency_below_which_heat_is_carried_cm-1": {"50%": 19, "90%": 59}, "percent_of_heat_by_frequency_cm-1": {"0 to 20": 51, "20 to 40": 36, "40 to 60": 3, "60 to 80": 2, "80 to 100": 1, "100 to 120": 1, "120 to 140": 1, "over 140": 4}, "percent_of_heat_by_branch": {"1": 33, "2": 38, "3": 14, "4": 1, "5": 1, "6": 0, "7 to 66": 13}, "modes_that_carry_the_most_heat": [{"branch": 2, "at": "q = (0, 0, 1/5)", "equivalent_wavevectors": 2, "frequency_cm-1": 12, "speed_km_per_s": 2.0, "lifetime_ps": 120, "percent_of_heat": 7.6}, {"branch": 1, "at": "q = (0, 0, 1/5)", "equivalent_wavevectors": 2, "frequency_cm-1": 11, "speed_km_per_s": 1.8, "lifetime_ps": 95, "percent_of_heat": 4.8}, {"branch": 3, "at": "q = (1/5, 0, 0)", "equivalent_wavevectors": 2, "frequency_cm-1": 20, "speed_km_per_s": 3.4, "lifetime_ps": 21, "percent_of_heat": 3.6}, {"branch": 3, "at": "q = (0, 0, 1/5)", "equivalent_wavevectors": 2, "frequency_cm-1": 21, "speed_km_per_s": 3.4, "lifetime_ps": 21, "percent_of_heat": 3.6}, {"branch": 2, "at": "q = (0, 1/7, 0)", "equivalent_wavevectors": 2, "frequency_cm-1": 14, "speed_km_per_s": 2.0, "lifetime_ps": 45, "percent_of_heat": 3.5}, {"branch": 1, "at": "q = (1/5, 0, −1/5)", "equivalent_wavevectors": 2, "frequency_cm-1": 13, "speed_km_per_s": 1.9, "lifetime_ps": 60, "percent_of_heat": 3.5}, {"branch": 2, "at": "q = (1/5, 1/7, 0)", "equivalent_wavevectors": 4, "frequency_cm-1": 17, "speed_km_per_s": 1.8, "lifetime_ps": 33, "percent_of_heat": 3.3}, {"branch": 1, "at": "q = (1/5, 0, 0)", "equivalent_wavevectors": 2, "frequency_cm-1": 10, "speed_km_per_s": 1.7, "lifetime_ps": 74, "percent_of_heat": 3.2}], "heat_capacity_weighted_anharmonic_linewidth_percent_of_frequency": 5.3, "cubic_forces_at_classical_thermal_displacements_percent_of_harmonic": 20, "four_phonon_percent_of_heat_carrying_phonons_scattering": 18, "tunnelling_percent_of_conductivity": 23}, "structure": {"cell": {"a": 12.338, "b": 7.255, "c": 12.313, "beta": 109.51}, "sites": [["Ag", "4a", 0, 0.0888, 0], ["Ag", "4a", 0.1991, 0.2845, 0.6499], ["In", "4a", 0.0192, 0.4062, 0.3017], ["In", "4a", 0.3398, 0.0652, 0.9984], ["Ge", "4a", 0.2724, 0.235, 0.2431], ["S", "4a", 0.0085, 0.2613, 0.4812], ["S", "4a", 0.1985, 0.0065, 0.8007], ["S", "4a", 0.2005, 0.2579, 0.0542], ["S", "4a", 0.2207, 0.4841, 0.3175], ["S", "4a", 0.3929, 0.2243, 0.6142], ["S", "4a", 0.4608, 0.2405, 0.2961]], "relaxed_in": "r²SCAN", "starting_structure": "a calculated one from the Materials Project"}, "ground_state": {"method": "r²SCAN", "program": "dft", "energy_above_hull_meV_per_atom": 0, "magnetic_order": "none"}, "notes_on_the_results": {"notes": ["The direction of the lowest principal value lies along b.", "The conductivity would be 21% higher without four-phonon scattering, and unchanged in the relaxation-time approximation.", "Our own correction for the longest sound waves, which phono3py's mesh samples poorly, gives 18% of the conductivity.", "The grains' walls are taken to scatter every phonon. The conductivity in grains includes 0.15 W/(m K) of tunnelling, which was calculated again with the walls' scattering added to the modes' widths. The values by axis within one grain include tunnelling.", "Tunnelling isn't calculated again for the mean values without four-phonon scattering and with one isotope of each element, but is held at 0.15 W/(m K).", "By the fitted force constants, the lowest optical mode at Γ is 34 cm⁻¹, with 78% of its kinetic energy on Ag (48% on Ag2 and 30% on Ag1), 12% on S and 10% on In; and the lowest mode of the waves that double the cell, at q = (0, 0, 1/2), is 23 cm⁻¹, with 47% of its kinetic energy on Ag (28% on Ag2 and 19% on Ag1), 24% on In (13% on In2 and 12% on In1) and 22% on S. Under 40 cm⁻¹ the fit can be off by tens of cm⁻¹, and can hide a weak instability. A mode can be low because its atoms are heavy, so these shares needn't show which atom is held most loosely.", "At 300 K its phonons are strongly damped. Heat then also shifts their frequencies, which is left out, and can change the value by a third or more.", "A separate calculation of its harmonic spectrum, by frozen waves, found no imaginary mode at its own wavevectors.", "The remaining notes are on the crystal's structure and ground state.", "Learned potentials relaxed some other structures of this formula and put them higher, and DFT didn't calculate them, so one may still be lower."]}, "run_times": {"this_property": ["Drawing of randomly displaced supercells: 3 s on 4 vCPUs (Intel Xeon).", "r²SCAN single point, 146 runs: from 10 s (66 atoms, 6 k-points) to 56 s (110 atoms, 8 k-points) on 16 vCPUs (AMD EPYC), summing to 64 min.", "r²SCAN DFPT permittivity and Born charges with their ground state (22 atoms, 63 k-points, further k-points of its own for the field's response): 2.4 min on 16 vCPUs (AMD EPYC).", "phono3py and FourPhonon, phonon Boltzmann transport with three-phonon scattering and randomly sampled four-phonon processes, after a fit of force constants to given forces (22 atoms, 350 three-phonon q-points): 18 min on 16 vCPUs (AMD EPYC).", "Together these used 23 vCPU-hours."]}}